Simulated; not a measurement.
{"formula": "ZnInF5", "space_group": "C2/c", "property": "electric field gradients and quadrupole couplings", "method": {"name": "r²SCAN", "program": "dft", "known_error": "In our tests on 74 crystals, 83 quadrupole couplings of various elements lay typically 10% from the measured ones, and within 25% four times in five, though small ones can be far off."}, "notes": ["The gradients are for atoms at rest. Vzz is the tensor's principal value of largest size. A coupling is the size of eQVzz/h, for the isotope's tabulated quadrupole moment Q (Stone, IAEA, INDC(NDS)-0833, 2021). A site's number counts its element's sites in the structure's order.", "Spin–orbit coupling is left out, which can move the gradients at and beside In. In our tests it moved some heavy elements' by next to nothing, and Bi's in Bi₂Se₃ by over half.", "The remaining notes are on the crystal's structure and ground state.", "The gap of a halide in r²SCAN is typically 25 to 35% too narrow, by our tests."], "values": {"sites": {"Zn": {"Vzz_1e21_V_per_m2": 4.27, "asymmetry": 0.17, "isotope": "67Zn", "quadrupole_coupling_size_MHz": 12.6, "highest_NQR_line_MHz": 3.76}, "In": {"Vzz_1e21_V_per_m2": -11.3, "asymmetry": 0.43, "Vzz_axis": "towards a neighbouring F", "isotope": "115In", "quadrupole_coupling_size_MHz": 211, "highest_NQR_line_MHz": 34.7}, "F1": {"Vzz_1e21_V_per_m2": -9.07, "asymmetry": 0.15}, "F2": {"Vzz_1e21_V_per_m2": -8.21, "asymmetry": 0.68}, "F3": {"Vzz_1e21_V_per_m2": 14.3, "asymmetry": 0.01}}}, "structure": {"cell": {"a": 8.703, "b": 6.498, "c": 7.307, "beta": 114.04}, "sites": [["Zn", "4a", 0, 0, 0], ["In", "4e", 0, 0.4495, 0.25], ["F", "4e", 0, 0.1174, 0.25], ["F", "8f", 0.0166, 0.3145, 0.9617], ["F", "8f", 0.2463, 0.043, 0.6337]], "relaxed_in": "r²SCAN", "starting_structure": "a calculated one from the Alexandria database"}, "ground_state": {"method": "r²SCAN", "program": "dft", "energy_above_hull_meV_per_atom": 33, "magnetic_order": "none"}, "notes_on_the_results": {"notes": ["By Löwdin's projections, In's p orbital along the axis of Vzz holds 0.31 electrons, and the two across it 0.32 each on average. These counts move charge from anions to cations, so they compare only between sites with like neighbours, and to about 0.03 electron. In our tests an imbalance of under 0.2 electron followed the gradient poorly."]}, "run_times": {"this_property": ["r²SCAN single point with electric field gradients (14 atoms, 245 k-points): 8 s on 16 vCPUs (AMD EPYC).", "r²SCAN single point (14 atoms, 245 k-points): 12 s on 16 vCPUs (AMD EPYC).", "Together these used 5.3 vCPU-minutes."]}}